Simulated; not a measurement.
{"formula": "CaAlO(BO3)", "space_group": "Ccc2", "property": "point defect", "of": {"defect": "Al on Ca's site"}, "method": {"name": "r²SCAN supercell at one k-point, searched from several starting structures in PBEsol, relaxed in VASP, given its energies by single points in our DFT code, corrected for its size, and set against HSE06's band edges", "program": "VASP 6.6.1 for the supercells' structures, with our DFT code for their energies, our DFT code for the band edges and the permittivity, and pydefect 0.10.1 for the correction", "known_error": "This sort of defect wasn't checked systematically, but donors' levels deeper than 0.1 eV were 0.4 eV from measured ones on average, and anion vacancies' 0.6 eV; formation energies were 0.5 eV off for Schottky and Frenkel pairs, nearly all in halides, and a like calculation of neutral oxygen vacancies was 0.8 eV off. All those tests but the oxygen vacancies' had VASP's energies for the supercells, and not our DFT code's. The cells weren't relaxed again in our DFT code, which would usually change the energies only slightly."}, "notes": ["Charges from +1 to −1 were calculated, in a supercell of 84 atoms whose images lie 10.1 Å apart. There, at one mean-value k-point, away from Γ, VASP relaxed twelve defect structures with PBEsol, and then, with r²SCAN, the best at each charge that the defect held. A relaxation stops, often at its first step in the second functional, once it is predicted to gain under 4 meV more in the first or 8 meV in the second, and that gain is counted. One that runs out of steps may have up to 50 meV left. The size correction (after Kumagai and Oba) uses a static permittivity of 5.4 to 8.5 by axis.", "The remaining notes are on the crystal's structure and ground state.", "The gap in r²SCAN is typically 20 to 30% too narrow, by our tests."], "caution": "Some of these results are doubtful; see the notes after them.", "structure": {"cell": {"a": 8.259, "b": 15.232, "c": 5.751}, "sites": [["Ca", "8d", 0.1426, 0.093, 0], ["Al", "8d", 0.0136, 0.294, 0.2713], ["B", "8d", 0.2368, 0.39, 0.5342], ["O", "8d", 0.0316, 0.2332, 0.018], ["O", "8d", 0.131, 0.0579, 0.5632], ["O", "8d", 0.1511, 0.3671, 0.7316], ["O", "8d", 0.1881, 0.3611, 0.3169]], "relaxed_in": "r²SCAN", "starting_structure": "a measured one from the Crystallography Open Database"}, "values": {"host_band_gap_eV": 6.59, "stable_charges": null, "transition_levels": [{"charges": "+1/0", "above_valence_band_eV": null, "below_conduction_band_eV": null}, {"charges": "0/-1", "above_valence_band_eV": null, "below_conduction_band_eV": null}], "formation_energy_with_fermi_level_at_valence_band_top_eV": {"+1": -2.21, "0": null, "-1": 9.52}, "formation_energy_with_fermi_level_in_mid_gap_eV": 1.09, "growth_for_these_energies": {"favours_the_defect": "most", "chemical_potentials_from_elements_at_0_K_eV": {"Al": -1.67, "Ca": -2.65}, "in_equilibrium_with": ["the phases into which the crystal would decompose, in its place", "solid Al₂O₃ from the Materials Project", "solid Ca₂B₂O₅ from the Materials Project", "solid B₆O from the Materials Project", "solid CaB₂O₄ from the Materials Project"]}, "opposite_growth": {"chemical_potentials_from_elements_at_0_K_eV": {"Al": -6.62, "Ca": -5.91}, "in_equilibrium_with": ["the phases into which the crystal would decompose, in its place", "O₂ gas at 1000 K and 1 bar", "solid Al₂O₃ from the Materials Project", "solid Ca₂B₂O₅ from the Materials Project", "solid Ca₃(BO₃)₂ from the Materials Project"], "adds_to_formation_energy_eV": 1.69}, "unpaired_electrons": {"+1": 0, "0": 1, "-1": 0}}, "ground_state": {"method": "r²SCAN", "program": "our DFT code", "energy_above_hull_meV_per_atom": 10, "magnetic_order": "none"}, "notes_on_the_results": {"notes": ["Aligned by the mean electrostatic potential, HSE06's valence-band top lies 0.84 eV below r²SCAN's, and its conduction-band bottom 0.30 eV above r²SCAN's, whose gap is 5.45 eV with the supercell's settings. Unless it is said below, a deep level stays put while those edges move, so its depth changes by that edge's shift.", "The formation energies and levels are from single points in our DFT code with r²SCAN, at the same k-point, on the structures that VASP relaxed: the perfect cell's and the defect's at charges of +1, 0 and −1, and also as the trapped electron distorts it. The elements' energies are our DFT code's too, as the chemical potentials are. The structures, the spins, the orbitals that decide which states count and the relaxation that follows a capture are VASP's. So are r²SCAN's own gap and band edges above.", "The charges' crossing (+1/−1) lies 5.86 eV above the valence-band top.", "At a charge of +1, it has 5 O at 1.84 to 1.99 Å, where Ca had 6 O at 2.33 to 2.57 Å (of which 1 O is now 3.23 Å away), and lies 0.3 Å off the site, and one O atom has moved 0.8 Å towards the defect's site. At a charge of −1, it has 2 O at 1.94 to 1.97 Å, where Ca had 6 O at 2.33 to 2.57 Å (of which 4 O are now 2.72 to 3.36 Å away), and lies 0.6 Å off the site, and one O atom has moved 0.9 Å away from the defect's site. At a charge of 0 the defect has the localised electron. 38% of its orbital is on one B, with 14% on one Ca and 39% in all on three O nearby. The B's 3 bonds to O, of 1.38 Å, lengthen by 0.07 Å. The B moves 0.34 Å out of the plane of those three.", "These energies put the crystal 10 meV per atom above its competing phases of other formulas, which is within the functional's error, so it is taken as level with them, which narrows the chemical potentials' range or fixes them.", "The following capture's numbers are only for information, and aren't settled, since the energy of one of its two charges isn't. At a charge of 0 the defect can capture a hole from the valence-band top, which frees 5.55 eV. The atoms then move, by 2.2 amu^½ Å in mass-weighted distance, and give 2.32 eV to phonons, so the emission peaks at 3.23 eV. Of that relaxation, 0.40 eV is the correction for the cell's size, mostly for the ions' polarisation beyond it. The motion and its forces are only those within the cell. By the forces that set off that motion, the phonons' mean energy is 95 meV, and so the Huang–Rhys factor is 24. That makes the band 1.10 eV wide at half its height in the cold, and 1.13 eV at 300 K. The two states' parabolas cross 1.1 eV up, which is the classical barrier to capture without light. Any error in HSE06's gap passes into these energies.", "At a charge of 0 the electron is loosely trapped. In our tests such ones came out up to 1.1 eV deeper than in HSE06, so that charge's energy and levels aren't settled.", "These numbers aren't settled, and are only for information. The charges that came out stable are +1, 0 and −1. With the Fermi level at the valence-band top, the formation energy came out at 3.34 eV at a charge of 0. A localised carrier's energy is from an orbital of the distorted cell without it, and moves with its band edge from r²SCAN to HSE06. Counted from the valence-band top, the runs put the level (+1/0) at 5.55 eV and the level (0/−1) at 6.18 eV.", "O₂ is taken as no richer than at 1000 K and 1 bar, and all else is at 0 K. With the Fermi level less than 2.21 eV above the valence-band top its energy is below zero, so it would form until it had pushed the Fermi level back.", "Only the nearest neighbours are listed, so longer bonds may be left out. HSE06 often makes so wide a gap too narrow, by a few tenths of an eV or, in the widest, by over 2 eV, so levels may lie further from one edge or both than is given, and one just inside the true gap may be missed. The edges' error also passes into the formation energies of charged states, and of those with a shallow or localised carrier."]}, "run_times": {"this_property": ["Our DFT code, r²SCAN single point, 6 runs: from 9 s (28 atoms, 24 k-points) to 1.8 min (84 atoms, 1 k-point, spin-polarised) on 4 vCPUs, summing to 6.0 min.", "Our DFT code, HSE06 single point (28 atoms, 24 k-points): 47 s on 16 vCPUs (AMD EPYC).", "Our DFT code, r²SCAN single point with band energies, 2 runs (28 atoms, 48 k-points): 24 s (bands at 4 k-points) and 76 s (bands at 13 k-points) on 4 vCPUs.", "Our DFT code, r²SCAN DFPT Γ-point phonons, permittivity and Born charges with their ground state (28 atoms, 24 k-points, further k-points of its own for the field's response): 74 s on 16 vCPUs (AMD EPYC).", "pydefect, finite-size charge corrections, 23 runs: 2 to 4 s each on 4 vCPUs, summing to 55 s.", "Its runs, timed or not, include those on the perfect crystal, and any on an element, but not those behind its hull of competing phases."]}}